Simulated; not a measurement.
{"property": "capture of carriers at a defect's level", "host": "germanium", "formula": "Ge", "space_group": "Fd-3m", "defect": "C on a site of Ge next to N on a site of Ge", "symbol": "C_Ge–N_Ge", "level": "(-1/-2)", "method": "Every value is calculated by DFT, and not measured, in our plane-wave PAW DFT code. Each is under its method's name: the screened hybrid HSE06; DD-r²SCAN, which is r²SCAN with a share of 1/ε∞ = 0.065 of unscreened exact exchange; the middle-range hybrid HISS; or plain r²SCAN, whose gap is too narrow. The cell has 216 sites, on the measured lattice (at 298 K, doi:10.1107/S0021889875010965), with a shifted 2×2×2 k-mesh and smooth cutoffs centred on 480 eV (HSE06 and HISS) and 510 eV (DD-r²SCAN and r²SCAN). The defect's runs and the band edges take large frozen cores for Ge. Each charge's start came from a search of many sites, shapes and spins in r²SCAN and HSE06, on an earlier build. HSE06 relaxed those starts. To find two states that a downhill path joins, one charge's structure is then given the other charge and relaxed. Each method relaxed both states at those spins, and followed each along the line through the minima, with closed shells kept unpolarised. Lower electronic states were searched for at both minima's structures, and not at the other points. The points take a looser SCF tolerance than the default, which moved a test's energy by under 0.2 meV. Where the carrier leaves its orbital on the defect, the difference of the two curves is extended as a straight line. Levels have Kumagai and Oba's correction (Phys. Rev. B 89, 195205), and count from that method's own band edges. Cross-sections follow Alkauskas, Yan and Van de Walle (Phys. Rev. B 90, 075202), on each method's anharmonic curves. All take HSE06's electron–phonon coupling with the bands within 26 meV of the edge, uncorrected for the cell's charge, and a point charge's Sommerfeld factor at HSE06's harmonic mean mass. That analysis is by our own code. There is no spin–orbit coupling, dispersion term, vibrational entropy or narrowing of the gap by vibrations.", "lab_check": {"result": "This kind missed most of the marks that were set before it was compared with measurements. Only its levels passed. The figures are HSE06's, mostly for Si, Ge and GaN, and no gate oxide or silicon nitride was checked.", "levels": "Passed in HSE06 and DD-r²SCAN, and missed in the other two. 55 of 57 were found, and missed by 0.13 eV on average (10% of the gap), and by up to 0.67. DD-r²SCAN's missed by 0.13, HISS's by 0.18 and r²SCAN's by 0.28. Differences within a host missed by 0.14 eV, which is 90% of their mean size, though those over 0.2 eV had the right sign in 93% of pairs. The only three in oxides (Ga₂O₃ and ZnO) were all about 0.4 eV too shallow (34 to 71% of their depth). HSE06's gaps of GaN and AlN are 8% too narrow, and the other hybrids' 5 to 16% too wide. Oxides' gaps may be further off.", "relaxation_energies": "Missed. 20 were too large by 0.17 eV on average (53% of the measured mean), as an offset and not a factor, and the other hybrids' were larger still. In GaN about 0.07 eV of that comes from how the measured ones are defined. Changes within a host were good to 28%, and those over 0.1 eV had the right sign in 96% of pairs. Ten phonon energies were 37% too low, largely as they leave out the ions beyond the cell.", "light": "Missed. All 16 energies were too low, by 0.45 eV on average (17%; DD-r²SCAN's missed by 12% and HISS's by 11%) and by up to 1.3 in ZnO, though changes over 0.2 eV within a host all had the right sign. Ten widths in GaN were within 11% on average, but their order was unreliable.", "cross_sections": "Missed badly. 30 of 44 got a value. The 16 that release under three times their relaxation energy were off by a median factor of 10, and by up to 10⁵. The other 14 were off by a median factor of about 6,000, and by up to 10¹⁰ or more, nearly all too low, as were all 7 at attractive centres.", "barriers": "Missed. The cross-sections' own had a value for only 11, which missed by 0.02 eV on average, or as much as their size. Of the 16 classical barriers on the curves, 8 were under 0.1 eV, and the rest were 0.12 to 2.3 eV. So a high barrier or a small cross-section here doesn't show that the real capture is slow."}, "known_error": "A random sample, of 69 levels of 25 defects, was repeated in HSE06 in a cell about twice as large, at one k-point. In gaps over 2 eV the levels moved by 0.3% of the gap on average, the relaxation energies by 1.5% of their mean and the barriers by 5% of theirs. In narrower gaps those were 1.3%, 7% and 27%, the last mostly in a few cases. Cross-sections typically moved under twofold, but at worst by over 10⁵ (in Ge). By the later, fuller set of those repeats, about one in nine distances between the minima, and one in seven Huang–Rhys factors, moved by 10% or more. Searching 26 crossings in all coordinates changed their barriers by about 20% of their mean, and lowered 5 by over 0.1 eV. In a small cell, VASP's HSE06 repeated 172 sums of the two relaxation energies to 0.3% of their mean in the wider gaps, and to 0.5% in the narrower. In one more it ended in another electronic state, and was 55% higher. A barrier that rests on an extended curve is rough. Searching 61 defects again, with three times the random moves, found a lower state at 7 of their 183 stable charges (4%).", "definitions": "Q is the mass-weighted distance along the straight line from the higher charge's minimum (x = 0) to the lower's (x = 1). A charge's relaxation energy is its energy at the other's structure above its own minimum. Its phonon energy is from the cell's curvature along Q about that minimum, and its Huang–Rhys factor counts the phonons in its relaxation. A barrier on the curves is the least classical energy at which the two states meet, with the carrier at its band's edge. Tunnelling or a crossing off the line can make a real activation energy far lower, and a repulsive centre's field adds to it. Marcus's is (released − λ)²/4λ, for the mean relaxation energy λ, where the two are within twofold. A capture is inverted if it releases more than the final charge's relaxation energy. Light's energies are vertical ones, between the level and that band's edge. They're given where they lie in the gap and both charges keep the carrier on the defect, and don't show that it glows. A width is at half height, for a Gaussian. It takes one vibration along the line for all those in the cell, and so is narrower than they would give wherever soft and stiff ones both take part. A cross-section is for direct capture by many phonons alone, into one final structure, and is the coefficient over √(3kT/m), with the density-of-states mass. It leaves out capture through excited or hydrogen-like states, other vibrations, Auger capture and light, so a real one can be far larger. The carrier is taken to be in its band, though many oxides trap holes by themselves. A host's atom between the sites, with an empty site beside it, has sometimes just swung aside by about 1 Å, with its bonds whole. A small v is a vacancy.", "notes_with_values_in_HSE06_unless_they_name_another_method": ["Some of these results are doubtful; see the notes after them."], "band_gap_eV": {"HSE06": 0.79, "DD-r²SCAN": 0.7, "HISS": 1.06, "r²SCAN": 0.45}, "level_above_valence_band_eV": {"HSE06": 0.42, "DD-r²SCAN": 0.35, "HISS": 0.56, "r²SCAN": 0.27}, "distance_between_the_minima_u½Å": {"HSE06": 2.88, "DD-r²SCAN": 2.22, "HISS": 3.11, "r²SCAN": 1.53}, "longest_move_of_an_atom_Å": {"HSE06": 0.13, "DD-r²SCAN": 0.1, "HISS": 0.15, "r²SCAN": 0.07}, "states": [{"charge": -1, "net_spin_μB": 0, "structure_in_HSE06": "One N lies between the sites, with 1 C at 1.24 Å and 1 Ge at 1.85 Å. One C lies 0.64 Å from a 4-fold site of Ge, with 1 N at 1.24 Å and 2 Ge at 2.03 to 2.09 Å. A 4-fold site of Ge is empty, 3.02 Å from the N and 2.98 Å from the C. Those two atoms are 1.24 Å apart.", "relaxation_energy_eV": {"HSE06": 0.08, "DD-r²SCAN": 0.04, "HISS": 0.11, "r²SCAN": 0.02}, "phonon_energy_meV": {"HSE06": 10, "DD-r²SCAN": 9, "HISS": 10, "r²SCAN": 10}, "Huang_Rhys_factor": {"HSE06": 8.1, "DD-r²SCAN": 4.8, "HISS": 11.0, "r²SCAN": 2.6}}, {"charge": -2, "net_spin_μB": 1, "structure_in_HSE06": "One N lies between the sites, with 1 C at 1.23 Å and 1 Ge at 1.85 Å. One C lies 0.63 Å from a 4-fold site of Ge, with 1 N at 1.23 Å and 2 Ge at 2.04 to 2.10 Å. A 4-fold site of Ge is empty, 3.02 Å from the N and 2.97 Å from the C. Those two atoms are 1.23 Å apart.", "relaxation_energy_eV": {"HSE06": 0.1, "DD-r²SCAN": 0.07, "HISS": 0.13, "r²SCAN": 0.03}, "phonon_energy_meV": {"HSE06": 10, "DD-r²SCAN": 11, "HISS": 11, "r²SCAN": 10}, "Huang_Rhys_factor": {"HSE06": 10.0, "DD-r²SCAN": 6.2, "HISS": 12.0, "r²SCAN": 3.1}}], "electron_capture": {"reaction": "C_Ge–N_Ge(-1) + e⁻ → C_Ge–N_Ge(-2)", "centre": "repulsive", "energy_released_eV": {"HSE06": 0.37, "DD-r²SCAN": 0.35, "HISS": 0.5, "r²SCAN": 0.18}, "barrier_rests_on_an_extended_curve_in": "DD-r²SCAN", "barrier_on_the_curves_eV": {"HSE06": 0.16, "DD-r²SCAN": 0.2, "HISS": 0.27, "r²SCAN": 0.09}, "Marcus's_barrier_eV": {"HSE06": 0.22, "DD-r²SCAN": 0.39, "HISS": 0.29, "r²SCAN": 0.2}, "emitted_light_eV": {"HSE06": 0.27, "DD-r²SCAN": 0.28, "HISS": 0.37, "r²SCAN": 0.15}, "its_width_at_0_K_eV": {"HSE06": 0.08, "DD-r²SCAN": 0.07, "HISS": 0.09, "r²SCAN": 0.05}, "absorbed_light_that_frees_the_carrier_eV": {"HSE06": 0.45, "DD-r²SCAN": 0.39, "HISS": 0.61, "r²SCAN": 0.2}, "doubts_on_the_cross_section": "In HSE06 the capture releases over three times its relaxation energy, where one vibration gives far too little, and other routes usually take over.", "direct_multiphonon_cross_section_at_300_K_cm²": {"HSE06": 7.8e-18, "DD-r²SCAN": 1.7e-18, "HISS": 2.3e-19, "r²SCAN": 5e-17}, "its_range_among_the_hybrids_in_decades": 1.5, "in_HSE06": {"coupling_eV_per_u½Å": 0.0064, "coupling_taken_at": "C_Ge–N_Ge(-2)", "Sommerfeld_factor_at_300_K": 0.17, "coefficient_at_300_K_cm³_per_s": 2e-10, "cross_section_cm²": {"150 K": 8.8e-20, "450 K": 4.4e-17}, "its_activation_energy_near_300_K_eV": 0.13}}, "hole_capture": {"reaction": "C_Ge–N_Ge(-2) + h⁺ → C_Ge–N_Ge(-1)", "centre": "attractive", "energy_released_eV": {"HSE06": 0.42, "DD-r²SCAN": 0.35, "HISS": 0.56, "r²SCAN": 0.27}, "barrier_rests_on_an_extended_curve_in": "HSE06 and HISS", "barrier_on_the_curves_eV": {"HSE06": "0.4 to 2.4, by where the extension begins", "DD-r²SCAN": "not found, as the level stops moving", "HISS": "0.4 to 2.0, by where the extension begins", "r²SCAN": "not found, as the level stops moving"}, "Marcus's_barrier_eV": {"HSE06": 0.3, "DD-r²SCAN": 0.4, "HISS": 0.39, "r²SCAN": 0.5}, "emitted_light_eV": {"HSE06": 0.34, "DD-r²SCAN": 0.31, "HISS": 0.45, "r²SCAN": 0.24}, "its_width_at_0_K_eV": {"HSE06": 0.05, "DD-r²SCAN": 0.04, "HISS": 0.07, "r²SCAN": 0.03}, "absorbed_light_that_frees_the_carrier_eV": {"HSE06": 0.52, "DD-r²SCAN": 0.42, "HISS": 0.69, "r²SCAN": 0.3}, "no_cross_section": "The curves give none."}, "agreement_between_methods": {"the_level_lies": {"in the gap's upper half": "HSE06, DD-r²SCAN, HISS and r²SCAN"}, "the_electron's_capture_is": {"inverted": "HSE06, DD-r²SCAN, HISS and r²SCAN"}, "the_hole's_capture_is": {"inverted": "HSE06, DD-r²SCAN, HISS and r²SCAN"}, "range_of_λ_among_the_hybrids_as_percent_of_its_mean": 74}, "atoms_in_HSE06": {"orbital_that_takes_the_carrier": "By Löwdin's projections at x = 0.5 and one k-point, which can make like atoms differ, it has 21% on Ge2 (mostly p), 10% on Ge3 (mostly p) and 6% on Ge8 (mostly p), and 26% on the half of the atoms that is furthest from the defect.", "bonds_and_near_distances_that_change_most_Å_from_-1_to_-2": ["Ge7–Ge2 2.587 → 2.539", "Ge3–Ge8 2.589 → 2.543", "Ge10–Ge8 2.534 → 2.494", "Ge7–Ge9 2.538 → 2.498", "Ge10–Ge12 2.495 → 2.471", "Ge9–Ge11 2.497 → 2.473"], "columns": "atom | place at x = 0, in Å from the defect's middle | move to x = 1, in Å | moments at x = 0 and 1, in μB", "nearest_atoms": ["N1 | 0.02 0.99 0.63 | 0.00 0.00 0.00 | 0.00 0.00", "C1 | -1.01 0.34 0.42 | 0.01 0.00 -0.01 | 0.00 0.00", "Ge1 | 1.18 1.61 1.93 | 0.01 -0.01 -0.01 | 0.00 0.00", "Ge2 | 2.37 -0.27 -2.09 | -0.11 0.04 -0.05 | 0.00 0.18", "Ge3 | 2.38 -2.38 0.01 | -0.12 -0.04 0.04 | 0.00 0.15", "Ge4 | -2.02 1.34 -1.04 | 0.02 0.00 -0.01 | 0.00 0.00", "Ge5 | -0.20 -2.47 -2.22 | 0.03 0.02 0.02 | 0.00 0.02", "Ge6 | -1.84 -1.17 1.61 | 0.02 -0.02 0.00 | 0.00 0.00", "Ge7 | 0.99 1.27 -3.66 | 0.03 0.06 -0.07 | 0.00 0.06", "Ge8 | 1.01 -3.94 1.55 | 0.03 -0.07 0.06 | 0.00 0.07", "Ge9 | 2.37 2.79 -5.16 | 0.00 0.05 -0.04 | 0.00 0.03", "Ge10 | 2.38 -5.44 3.07 | 0.00 -0.05 0.05 | 0.00 0.03", "Ge11 | 0.99 4.27 -6.63 | 0.00 0.03 -0.03 | 0.00 0.02", "Ge12 | 1.00 -6.91 4.54 | 0.00 -0.03 0.03 | 0.00 0.02"]}, "curves_in_HSE06": {"columns": "x | Q in u½Å | the cell's energy in eV above its own minimum, of C_Ge–N_Ge(-1) | of C_Ge–N_Ge(-2). Brackets mark a point that the curve leaves out, as one charge's electrons are changing their state there or before it, and a dash one that wasn't obtained.", "points": ["-4.79 | -13.82 | 2.615 | –", "-3.58 | -10.33 | 1.410 | (2.011)", "-2.42 | -6.97 | 0.617 | (1.175)", "-1.27 | -3.67 | 0.162 | 0.540", "0.00 | 0.00 | 0.000 | 0.103", "0.25 | 0.72 | 0.005 | 0.057", "0.50 | 1.44 | 0.021 | 0.025", "0.75 | 2.16 | 0.046 | 0.006", "1.00 | 2.88 | 0.078 | 0.000", "2.18 | 6.29 | 0.277 | 0.105", "4.04 | 11.66 | (0.871) | 0.644", "5.28 | 15.22 | – | 1.453", "6.47 | 18.65 | – | 2.598"]}, "host_crystal": {"primitive_cell_Å": ["0.0000 2.8289 -2.8289", "-2.8285 -2.8288 0.0000", "0.0000 2.8289 2.8289"], "supercell_matrix": [[3, 6, 3], [3, 0, 3], [3, 0, -3]], "nearest_image_Å": 17, "means_over_directions_in_HSE06": {"optical_permittivity": 15.36, "static_permittivity": 15.4}, "masses_of_one_band_and_valley_in_HSE06": {"electron": {"density_of_states": 0.21, "harmonic_mean": 0.12}, "hole": {"density_of_states": 0.39, "harmonic_mean": 0.077}}}, "notes_on_the_results": {"notes_with_values_in_HSE06_unless_they_name_another_method": ["This C_Ge–N_Ge(-1) lies 0.21 eV above the lowest that was found at that charge, and so is metastable. The level between the two charges' lowest states is at 0.63 eV from the valence band's edge.", "In C_Ge–N_Ge(-1), N has left its site.", "In C_Ge–N_Ge(-2), N has left its site.", "C_Ge–N_Ge(-2) is never the lowest charge (a negative U), by at least 0.00 eV: -1 and -3 are equal at 0.62 eV from the valence band's edge.", "In HSE06 and DD-r²SCAN part of the carrier's orbital lies far from the defect's middle, so its values may depend on the cell's size.", "In DD-r²SCAN and r²SCAN the level stops moving along the line before it reaches the valence band. An excited state, which an extended curve may follow, or other motions could still take it there, so this doesn't show that holes are captured slowly.", "In r²SCAN the carrier's orbital reaches across much of the cell, so its values may depend on the cell's size."]}, "run_times": ["HSE06 relaxation and search for lower electronic states in our DFT code, 4 runs (216 atoms): 47 to 79 s each on one H100.", "HSE06 in our DFT code: both charges' relaxations, the points of both curves, and the searches for lower electronic states (216 atoms): 615 s on one H100.", "HSE06 relaxation of the perfect supercell, and band edges in the primitive cell, in our DFT code (216 atoms): 23 s on one H200.", "HSE06 electron–phonon couplings with the band edges in our DFT code (216 atoms): 485 s on one H100.", "DD-r²SCAN in our DFT code: both charges' relaxations, the points of both curves, and the searches for lower electronic states (216 atoms): 839 s on one H100.", "DD-r²SCAN relaxation of the perfect supercell, and band edges in the primitive cell, in our DFT code (216 atoms): 24 s on one H200.", "HISS in our DFT code: both charges' relaxations, the points of both curves, and the searches for lower electronic states (216 atoms): 756 s on one H100.", "HISS relaxation of the perfect supercell, and band edges in the primitive cell, in our DFT code (216 atoms): 38 s on one H200.", "r²SCAN in our DFT code: both charges' relaxations, the points of both curves, and the searches for lower electronic states (216 atoms): 6,155 s on 32 vCPUs (AMD EPYC 9755).", "r²SCAN relaxation of the perfect supercell, and band edges in the primitive cell, in our DFT code (216 atoms): 76 s on 32 vCPUs (AMD EPYC)."]}